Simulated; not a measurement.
{"formula": "Sc5Mg2Rh2Pd", "space_group": "P4/mbm", "property": "electric field gradients and quadrupole couplings", "method": {"name": "r²SCAN", "program": "our DFT code", "known_error": "In our tests on 74 crystals, 83 quadrupole couplings of various elements lay typically 10% from the measured ones, and within 25% four times in five, though small ones can be far off."}, "notes": ["The gradients are for atoms at rest. Vzz is the tensor's principal value of largest size. A coupling is the size of eQVzz/h, for the isotope's tabulated quadrupole moment Q (Stone, IAEA, INDC(NDS)-0833, 2021). A site's number counts its element's sites in the structure's order.", "The gradient at Pd is what is left of large parts that cancel. In our repeats of gradients over 0.3 × 10²¹ V/m² that passed our other checks, our DFT code's and VASP's sizes differed by over a quarter at 3 of 36 sites of Pd and 12 of 55 of Pt."], "caution": "Some of these results are doubtful; see the notes after them.", "structure": {"cell": {"a": 11.071, "c": 3.348}, "sites": [["Sc", "2c", 0, 0.5, 0.5], ["Sc", "8j", 0.0678, 0.1983, 0.5], ["Mg", "4g", 0.1763, 0.6763, 0], ["Rh", "4g", 0.3669, 0.8669, 0], ["Pd", "2a", 0, 0, 0]], "relaxed_in": "r²SCAN", "starting_structure": "a calculated one from the Alexandria database"}, "values": {"sites": {"Sc1": {"Vzz_1e21_V_per_m2": 4.89, "asymmetry": 0.01, "Vzz_axis": "at right angles to c", "isotope": "45Sc", "quadrupole_coupling_size_MHz": 26.0, "highest_NQR_line_MHz": 5.58}, "Sc2": {"Vzz_1e21_V_per_m2": 3.72, "asymmetry": 0.27, "Vzz_axis": "at right angles to c", "isotope": "45Sc", "quadrupole_coupling_size_MHz": 19.8, "highest_NQR_line_MHz": 4.21}, "Mg": {"Vzz_1e21_V_per_m2": -0.51, "asymmetry": 0.02, "isotope": "25Mg", "quadrupole_coupling_size_MHz": 2.48, "highest_NQR_line_MHz": 0.743}, "Rh": {"Vzz_1e21_V_per_m2": -7.31, "asymmetry": 0.7}, "Pd": {"Vzz_1e21_V_per_m2": -2.01, "asymmetry": 0.0, "isotope": "105Pd", "quadrupole_coupling_size_MHz": 32.1, "highest_NQR_line_MHz": 9.64}}}, "ground_state": {"method": "r²SCAN", "program": "our DFT code", "energy_above_hull_meV_per_atom": 57, "magnetic_order": "none"}, "notes_on_the_results": {"notes": ["At Mg, Rh and Pd, a coarser mesh of k-points may change the gradient by up to a quarter, or by 0.04 × 10²¹ V/m² where it is small."]}, "run_times": {"this_property": ["Our DFT code, r²SCAN single point with electric field gradients, 2 runs (20 atoms): 14 s (416 k-points) and 21 s (256 k-points) on 16 vCPUs."]}}